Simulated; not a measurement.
{"property": "capture of carriers at a defect's level", "host": "monoclinic HfO₂", "formula": "HfO2", "space_group": "P2_1/c", "defect": "Ba on a site of Hf next to Sr on a site of Hf", "symbol": "Ba_Hf–Sr_Hf", "level": "(-2/-3)", "method": "Every value is calculated by DFT, and not measured, in our plane-wave PAW DFT code. Each is under its method's name: the screened hybrid HSE06; DD-r²SCAN, which is r²SCAN with a share of 1/ε∞ = 0.22 of unscreened exact exchange; the middle-range hybrid HISS; or plain r²SCAN, whose gap is too narrow. The cell has 144 sites, on r²SCAN's lattice, with one mean-value k-point and smooth cutoffs centred on 510 eV (HSE06 and HISS) and 540 eV (DD-r²SCAN and r²SCAN). Each charge's start came from a search of many sites, shapes and spins in r²SCAN and HSE06, on an earlier build. HSE06 relaxed those starts. To find two states that a downhill path joins, one charge's structure is then given the other charge and relaxed. Each method relaxed both states at those spins, and followed each along the line through the minima, with closed shells kept unpolarised. Lower electronic states were searched for at both minima's structures, and not at the other points. The points take a looser SCF tolerance than the default, which moved a test's energy by under 0.2 meV. Where the carrier leaves its orbital on the defect, the difference of the two curves is extended as a straight line. Levels have Kumagai and Oba's correction (Phys. Rev. B 89, 195205), and count from that method's own band edges. The ions beyond the cell are added, as a second vibration that a point charge displaces, to the relaxation energies, Huang–Rhys factors, light, barriers and cross-sections. Cross-sections follow Alkauskas, Yan and Van de Walle (Phys. Rev. B 90, 075202), on each method's anharmonic curves. All take HSE06's electron–phonon coupling with the bands within 26 meV of the edge, uncorrected for the cell's charge, and a point charge's Sommerfeld factor at HSE06's harmonic mean mass. That analysis is by our own code. There is no spin–orbit coupling, dispersion term, vibrational entropy or narrowing of the gap by vibrations.", "lab_check": {"result": "This kind missed most of the marks that were set before it was compared with measurements. Only its levels passed. The figures are HSE06's, mostly for Si, Ge and GaN, and no gate oxide or silicon nitride was checked.", "levels": "Passed in HSE06 and DD-r²SCAN, and missed in the other two. 55 of 57 were found, and missed by 0.13 eV on average (10% of the gap), and by up to 0.67. DD-r²SCAN's missed by 0.13, HISS's by 0.18 and r²SCAN's by 0.28. Differences within a host missed by 0.14 eV, which is 90% of their mean size, though those over 0.2 eV had the right sign in 93% of pairs. The only three in oxides (Ga₂O₃ and ZnO) were all about 0.4 eV too shallow (34 to 71% of their depth). HSE06's gaps of GaN and AlN are 8% too narrow, and the other hybrids' 5 to 16% too wide. Oxides' gaps may be further off.", "relaxation_energies": "Missed. 20 were too large by 0.17 eV on average (53% of the measured mean), as an offset and not a factor, and the other hybrids' were larger still. In GaN about 0.07 eV of that comes from how the measured ones are defined. Changes within a host were good to 28%, and those over 0.1 eV had the right sign in 96% of pairs. Ten phonon energies were 37% too low, largely as they leave out the ions beyond the cell.", "light": "Missed. All 16 energies were too low, by 0.45 eV on average (17%; DD-r²SCAN's missed by 12% and HISS's by 11%) and by up to 1.3 in ZnO, though changes over 0.2 eV within a host all had the right sign. Ten widths in GaN were within 11% on average, but their order was unreliable.", "cross_sections": "Missed badly. 30 of 44 got a value. The 16 that release under three times their relaxation energy were off by a median factor of 10, and by up to 10⁵. The other 14 were off by a median factor of about 6,000, and by up to 10¹⁰ or more, nearly all too low, as were all 7 at attractive centres.", "barriers": "Missed. The cross-sections' own had a value for only 11, which missed by 0.02 eV on average, or as much as their size. Of the 16 classical barriers on the curves, 8 were under 0.1 eV, and the rest were 0.12 to 2.3 eV. So a high barrier or a small cross-section here doesn't show that the real capture is slow."}, "known_error": "A random sample, of 69 levels of 25 defects, was repeated in HSE06 in a cell about twice as large, at one k-point. In gaps over 2 eV the levels moved by 0.3% of the gap on average, the relaxation energies by 1.5% of their mean and the barriers by 5% of theirs. In narrower gaps those were 1.3%, 7% and 27%, the last mostly in a few cases. Cross-sections typically moved under twofold, but at worst by over 10⁵ (in Ge). By the later, fuller set of those repeats, about one in nine distances between the minima, and one in seven Huang–Rhys factors, moved by 10% or more. Searching 26 crossings in all coordinates changed their barriers by about 20% of their mean, and lowered 5 by over 0.1 eV. In a small cell, VASP's HSE06 repeated 172 sums of the two relaxation energies to 0.3% of their mean in the wider gaps, and to 0.5% in the narrower. In one more it ended in another electronic state, and was 55% higher. A barrier that rests on an extended curve is rough. Searching 61 defects again, with three times the random moves, found a lower state at 7 of their 183 stable charges (4%).", "definitions": "Q is the mass-weighted distance along the straight line from the higher charge's minimum (x = 0) to the lower's (x = 1). A charge's relaxation energy is its energy at the other's structure above its own minimum. Its phonon energy is from the cell's curvature along Q about that minimum, and its Huang–Rhys factor counts the phonons in its relaxation. A barrier on the curves is the least classical energy at which the two states meet, with the carrier at its band's edge. Tunnelling or a crossing off the line can make a real activation energy far lower, and a repulsive centre's field adds to it. Marcus's is (released − λ)²/4λ, for the mean relaxation energy λ, where the two are within twofold. A capture is inverted if it releases more than the final charge's relaxation energy. Light's energies are vertical ones, between the level and that band's edge. They're given where they lie in the gap and both charges keep the carrier on the defect, and don't show that it glows. A width is at half height, for a Gaussian. It takes one vibration along the line for all those in the cell, and so is narrower than they would give wherever soft and stiff ones both take part. A cross-section is for direct capture by many phonons alone, into one final structure, and is the coefficient over √(3kT/m), with the density-of-states mass. It leaves out capture through excited or hydrogen-like states, other vibrations, Auger capture and light, so a real one can be far larger. The carrier is taken to be in its band, though many oxides trap holes by themselves. A host's atom between the sites, with an empty site beside it, has sometimes just swung aside by about 1 Å, with its bonds whole. A small v is a vacancy.", "notes_with_values_in_HSE06_unless_they_name_another_method": ["In this host HSE06 traps a hole with no defect, about 0.11 eV from its band's edge. So a defect binds one only by as much as its level is deeper than that.", "Some of these results are doubtful; see the notes after them."], "band_gap_eV": {"HSE06": 5.72, "DD-r²SCAN": 6.58, "HISS": 6.58, "r²SCAN": 4.59}, "level_above_valence_band_eV": {"HSE06": 2.58, "DD-r²SCAN": 2.86, "HISS": 3.15, "r²SCAN": 1.61}, "distance_between_the_minima_u½Å": {"HSE06": 4.83, "DD-r²SCAN": 5.06, "HISS": 5.15, "r²SCAN": 5.1}, "longest_move_of_an_atom_Å": {"HSE06": 0.45, "DD-r²SCAN": 0.46, "HISS": 0.49, "r²SCAN": 0.44}, "part_of_each_relaxation_energy_from_ions_beyond_the_cell_eV": 0.28, "states": [{"charge": -2, "net_spin_μB": 0, "structure_in_HSE06": "One O lies between the sites, with 1 O at 1.45 Å, 1 Hf at 2.09 Å, 1 Ba at 2.64 Å and 1 Sr at 2.87 Å. One Ba lies 0.40 Å from a 7-fold site of Hf, with 8 O at 2.33 to 3.32 Å. One Sr lies on a 7-fold site of Hf, with 7 O at 2.27 to 2.87 Å. A 3-fold site of O is empty, 1.34 Å from the O, 1.69 Å from the Ba and 2.22 Å from the Sr.", "relaxation_energy_eV": {"HSE06": 2.61, "DD-r²SCAN": 2.78, "HISS": 3.32, "r²SCAN": 1.69}, "phonon_energy_meV": {"HSE06": 52, "DD-r²SCAN": 50, "HISS": 55, "r²SCAN": 44}, "Huang_Rhys_factor": {"HSE06": 48.0, "DD-r²SCAN": 53.0, "HISS": 59.0, "r²SCAN": 35.0}}, {"charge": -3, "net_spin_μB": 1, "structure_in_HSE06": "One Ba lies on a 7-fold site of Hf, with 7 O at 2.33 to 2.60 Å. One Sr lies on a 7-fold site of Hf, with 7 O at 2.28 to 2.58 Å. Those two atoms are 3.36 Å apart.", "relaxation_is_a_rough_one_from_an_extended_curve_in": "HSE06, DD-r²SCAN, HISS and r²SCAN", "relaxation_energy_eV": {"HSE06": 4.07, "DD-r²SCAN": 4.2, "HISS": 4.6, "r²SCAN": 3.67}, "phonon_energy_meV": {"HSE06": 28, "DD-r²SCAN": 27, "HISS": 27, "r²SCAN": 26}, "Huang_Rhys_factor": {"HSE06": 140.0, "DD-r²SCAN": 150.0, "HISS": 160.0, "r²SCAN": 130.0}}], "electron_capture": {"reaction": "Ba_Hf–Sr_Hf(-2) + e⁻ → Ba_Hf–Sr_Hf(-3)", "centre": "repulsive", "energy_released_eV": {"HSE06": 3.14, "DD-r²SCAN": 3.72, "HISS": 3.43, "r²SCAN": 2.98}, "barrier_rests_on_an_extended_curve_in": "HSE06, DD-r²SCAN, HISS and r²SCAN", "barrier_on_the_curves_eV": {"HSE06": 0.07, "DD-r²SCAN": 0.02, "HISS": 0.09, "r²SCAN": 0.04}, "Marcus's_barrier_eV": {"HSE06": 0.0, "DD-r²SCAN": 0.0, "HISS": 0.02}, "absorbed_light_that_frees_the_carrier_eV": {"DD-r²SCAN": 6.49}, "no_cross_section": "No usable electron–phonon coupling was obtained."}, "hole_capture": {"reaction": "Ba_Hf–Sr_Hf(-3) + h⁺ → Ba_Hf–Sr_Hf(-2)", "centre": "attractive", "energy_released_eV": {"HSE06": 2.58, "DD-r²SCAN": 2.86, "HISS": 3.15, "r²SCAN": 1.61}, "barrier_on_the_curves_eV": {"HSE06": 0.0, "DD-r²SCAN": 0.0, "HISS": 0.01, "r²SCAN": 0.01}, "Marcus's_barrier_eV": {"HSE06": 0.04, "DD-r²SCAN": 0.03, "HISS": 0.04}, "emitted_light_eV": {"DD-r²SCAN": 0.09}, "no_cross_section": "No usable electron–phonon coupling was obtained."}, "agreement_between_methods": {"the_level_lies": {"in the gap's lower half": "HSE06, DD-r²SCAN, HISS and r²SCAN"}, "the_lower_barrier_on_the_curves_is": {"the hole's": "HSE06 and HISS", "neither, within 0.05 eV or both too high": "DD-r²SCAN and r²SCAN"}, "the_electron's_capture_is": {"not inverted": "HSE06, DD-r²SCAN, HISS and r²SCAN"}, "the_hole's_capture_is": {"not inverted": "HSE06, HISS and r²SCAN", "inverted": "DD-r²SCAN"}, "range_of_λ_among_the_hybrids_as_percent_of_its_mean": 17}, "atoms_in_HSE06": {"orbital_that_takes_the_carrier": "By Löwdin's projections at x = 0.5 and one k-point, which can make like atoms differ, it has 47% on O1 (mostly p) and 38% on O2 (mostly p), and 1% on the half of the atoms that is furthest from the defect.", "bonds_and_near_distances_that_change_most_Å_from_-2_to_-3": ["O2–O1 1.449 → 2.149", "O1–Sr1 2.871 → 2.578", "O1–Ba1 2.640 → 2.416", "Hf3–O2 2.356 → 2.167", "O12–Ba1 2.718 → 2.588", "O5–Ba1 3.325 → 3.441"], "columns": "atom | place at x = 0, in Å from the defect's middle | move to x = 1, in Å | moments at x = 0 and 1, in μB | Bader charges likewise", "nearest_atoms": ["Ba1 | -0.51 -1.49 0.63 | -0.11 -0.15 0.06 | 0.00 0.05 | 1.55 1.55", "Sr1 | -0.33 0.68 -1.77 | 0.01 -0.03 0.03 | 0.00 0.00 | 1.58 1.58", "O1 | 0.46 0.94 0.97 | -0.10 -0.37 -0.23 | 0.00 0.62 | -0.72 -0.96", "O2 | 0.82 2.34 1.05 | 0.20 0.25 0.00 | 0.00 0.28 | -0.78 -1.21", "Hf1 | 2.47 0.96 0.42 | -0.15 0.05 0.05 | 0.00 0.00 | 2.70 2.71", "O3 | -1.14 2.14 -3.31 | 0.01 0.00 0.01 | 0.00 0.00 | -1.40 -1.40", "O4 | 1.73 1.57 -1.36 | 0.03 -0.03 -0.07 | 0.00 0.00 | -1.36 -1.36", "O5 | 0.82 -1.21 -2.40 | 0.00 -0.02 -0.01 | 0.00 0.00 | -1.37 -1.36", "O6 | 1.21 -2.90 1.34 | 0.15 0.14 -0.09 | 0.00 0.00 | -1.35 -1.36", "O7 | -1.64 2.23 -0.49 | 0.01 0.01 0.00 | 0.00 0.00 | -1.39 -1.40", "O8 | -1.55 -3.26 -0.71 | -0.05 -0.04 -0.04 | 0.00 0.01 | -1.39 -1.39", "O9 | -2.27 -0.54 -0.85 | -0.01 -0.02 0.01 | 0.00 0.00 | -1.39 -1.39", "O10 | -1.56 -0.61 -3.51 | 0.00 0.01 0.00 | 0.00 0.00 | -1.40 -1.40", "O11 | 0.02 -1.00 3.05 | -0.03 -0.05 0.05 | 0.00 0.00 | -1.34 -1.34", "O12 | -1.96 -3.27 2.09 | -0.04 -0.04 0.01 | 0.00 0.01 | -1.38 -1.39", "Hf2 | -0.95 3.62 0.86 | 0.12 -0.05 0.01 | 0.00 0.00 | 2.74 2.76", "Hf3 | 1.68 3.13 3.10 | -0.01 -0.01 -0.05 | 0.00 0.01 | 2.76 2.75", "Hf4 | 4.80 0.51 -1.77 | -0.04 0.01 0.04 | 0.00 0.00 | 2.75 2.76"]}, "curves_in_HSE06": {"columns": "x | Q in u½Å | the cell's energy in eV above its own minimum, of Ba_Hf–Sr_Hf(-2) | of Ba_Hf–Sr_Hf(-3). Brackets mark a point that the curve leaves out, as one charge's electrons are changing their state there or before it, and a dash one that wasn't obtained.", "points": ["-0.46 | -2.23 | 2.657 | –", "-0.36 | -1.76 | 1.446 | –", "-0.26 | -1.24 | 0.629 | (4.255)", "-0.17 | -0.83 | 0.256 | (3.869)", "0.00 | 0.00 | 0.000 | (3.467)", "0.25 | 1.21 | 0.340 | 1.950", "0.50 | 2.42 | 1.046 | 0.737", "0.75 | 3.63 | 1.776 | 0.157", "1.00 | 4.83 | 2.328 | 0.000", "1.23 | 5.93 | 2.675 | 0.102", "1.56 | 7.56 | (3.138) | 0.557", "1.92 | 9.29 | – | 1.394", "2.28 | 11.01 | – | 2.629"]}, "host_crystal": {"primitive_cell_Å": ["5.1136 0.0000 -0.0068", "0.0000 5.1816 0.0000", "-0.8647 0.0000 5.2237"], "supercell_matrix": [[-1, 2, -1], [1, 2, 1], [2, -1, -1]], "nearest_image_Å": 12.4, "means_over_directions_in_r²SCAN": {"optical_permittivity": 4.55, "static_permittivity": 17.6, "mean_longitudinal_optical_phonon_meV": 83}, "masses_of_one_band_and_valley_in_HSE06": {"electron": {"density_of_states": 1.6, "harmonic_mean": 1.3}, "hole": {"density_of_states": 3.1, "harmonic_mean": 2.7}}}, "notes_on_the_results": {"notes_with_values_in_HSE06_unless_they_name_another_method": ["At the other charge's structure Ba_Hf–Sr_Hf(-2) has a lower electronic state than the one whose values are given: by 0.59 eV in HSE06 (net spin 2 μB), 0.79 eV in DD-r²SCAN (net spin 2 μB), 0.94 eV in HISS (net spin 2 μB) and 0.36 eV in r²SCAN (net spin 2 μB).", "This Ba_Hf–Sr_Hf(-3) lies 0.29 eV above the lowest that was found at that charge, and so is metastable. The level between the two charges' lowest states is at 2.29 eV from the valence band's edge.", "Ba_Hf–Sr_Hf(-3) is never the lowest charge (a negative U), by at least 0.06 eV: -2 and -4 are equal at 2.23 eV from the valence band's edge."]}, "run_times": ["HSE06 relaxation and search for lower electronic states in our DFT code, 4 runs (144 atoms): 31 to 40 s each on one H100.", "HSE06 in our DFT code: both charges' relaxations, the points of both curves, and the searches for lower electronic states (144 atoms): 258 s on one H100.", "HSE06 relaxation of the perfect supercell, and band edges in the primitive cell, in our DFT code (144 atoms): 19 s on one H200.", "HSE06 electron–phonon couplings with the band edges in our DFT code (144 atoms): 67 s on one H100.", "DD-r²SCAN in our DFT code: both charges' relaxations, the points of both curves, and the searches for lower electronic states (144 atoms): 364 s on one H100.", "DD-r²SCAN relaxation of the perfect supercell, and band edges in the primitive cell, in our DFT code (144 atoms): 17 s on one H200.", "HISS in our DFT code: both charges' relaxations, the points of both curves, and the searches for lower electronic states (144 atoms): 383 s on one H100.", "HISS relaxation of the perfect supercell, and band edges in the primitive cell, in our DFT code (144 atoms): 49 s on one H200.", "r²SCAN in our DFT code: both charges' relaxations, the points of both curves, and the searches for lower electronic states (144 atoms): 1,212 s on 32 vCPUs (Intel Xeon 6975P-C).", "r²SCAN relaxation of the perfect supercell, and band edges in the primitive cell, in our DFT code (144 atoms): 20 s on 32 vCPUs (AMD EPYC)."]}